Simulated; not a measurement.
{"formula": "BiIrO4", "space_group": "P2_1/c", "property": "surface energy and work function", "of": {"face": "(1 0 -1)", "termination": "Bi, with IrO at 0.47 Å beneath it as cut"}, "method": {"name": "r²SCAN on a slab", "program": "dft", "known_error": "In our r²SCAN tests on four faces of Fe and Ni, work functions were 0.25 to 1.0 eV too low, and Fe's mean surface energy matched measurement; other magnets' are untested."}, "notes": ["The slab was started in the crystal's magnetic order, and no other was tried at the face.", "The surface stress is rough: in our test on one face of a metal, it went from 0.8 to 1.9 N/m with the mesh and the thickness.", "The moments are sizes, for each element's outermost atoms, however deep those lie. Each is within a sphere whose radius is about 0.4 of its atom's shortest bond, so a change in that bond at the face changes the value by that alone.", "The slab is bare and stoichiometric. A learned potential (PET-OMat) chose its cut and starting positions, from which r²SCAN relaxed it, with its middle held. A reconstruction may have been missed, and no other thickness was tried.", "The values leave out spin–orbit coupling.", "The remaining notes are on the crystal's structure and ground state.", "Without a U, r²SCAN can turn an insulating oxide or halide with moments into a metal.", "The magnetic orders were compared without spin–orbit coupling, which is strong on Ir, and can change which is lowest.", "r²SCAN can give a metal moments that are too large, or that the real one lacks, and can choose the wrong order."], "caution": "Some of these results are doubtful; see the notes after them.", "values": {"surface_energy_J_per_m2": 1.01, "work_function_eV": 5.1, "tensile_surface_stress_averaged_over_directions_N_per_m": -0.4, "outer_atoms_move_out_from_slab_middle_A": {"Bi": -0.25}, "moment_within_spheres_of_topmost_atoms_μB": {"Ir": 0.0}, "their_moment_within_spheres_in_the_crystal_μB": {"Ir": 0.39}}, "structure": {"cell": {"a": 7.541, "b": 5.465, "c": 7.455, "beta": 99.46}, "sites": [["Bi", "4e", 0.1668, 0.2228, 0.3864], ["Ir", "4e", 0.3383, 0.7321, 0.2013], ["O", "4e", 0.1145, 0.5384, 0.1836], ["O", "4e", 0.1897, 0.0113, 0.1268], ["O", "4e", 0.3381, 0.633, 0.9483], ["O", "4e", 0.4367, 0.092, 0.7993]], "relaxed_in": "r²SCAN", "starting_structure": "a calculated one from the Alexandria database", "slab": {"atoms": 48, "thickness_A": 11.4, "surface_cell": {"a": 5.47, "b": 9.69, "gamma": 90.0}}}, "ground_state": {"method": "r²SCAN", "program": "dft", "energy_above_hull_meV_per_atom": 28, "magnetic_order": "antiferromagnetic", "kind_of_order_is_decided_in_this_method": false}, "notes_on_the_results": {"notes": ["Relaxing moves O atoms by up to 1.6 Å, so the values are of a face that has rearranged, and may no longer end as it was cut.", "The cut breaks 7.6 Bi–O (2.29 to 2.33 Å) and 7.6 Ir–O (1.95 to 1.96 Å) bonds per nm², besides 3.8 Bi–O (2.72 Å) contacts, for the two new faces together.", "Another cut of this face gives 0.98 J/m².", "The remaining notes are on the crystal's structure and ground state.", "The magnetic order is undecided, since the lowest states are too close to rank with confidence.", "Spin–orbit coupling takes the ground state's largest spin moment from 0.40 to 0.19 μB."]}, "run_times": {"this_property": ["The learned potential PET-OMat, first guess at the structure, which DFT may not use (24 atoms): 9 s on 4 vCPUs (AMD EPYC).", "The learned potential PET-OMat, screening and relaxations of candidate slabs, 4 runs: from 2.2 min (at most 96 atoms, 1 face) to 10 min (at most 96 atoms, 14 faces) on 16 vCPUs (AMD EPYC), summing to 20 min.", "r²SCAN relaxation in a fixed cell, 4 runs (48 atoms, spin-polarised, cell with vacuum): from 1.8 min (35 k-points, 5 steps) to 4.6 min (28 k-points, 9 steps) on 16 vCPUs (AMD EPYC), summing to 15 min.", "r²SCAN single point, 7 runs (spin-polarised): from 2.5 min (48 atoms, 60 k-points, cell with vacuum) to 4.3 min (48 atoms, 80 k-points, cell with vacuum) on 16 vCPUs (AMD EPYC), summing to 23 min.", "Together these used 15 vCPU-hours.", "These runs were for 4 cuts of its faces together."]}}